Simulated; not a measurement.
{"formula": "SrFeIO6", "space_group": "P312", "property": "Bader charges", "method": {"name": "r²SCAN, with Bader's analysis of the density", "program": "our DFT code", "known_error": "In our tests on over 100 crystals, our DFT code's and VASP's mean charges of an element differed by 0.01 e in the median, and by about 0.3 e at most, in perchlorates, where our DFT code's match a calculation with all the electrons."}, "notes": ["A Bader charge is not an oxidation state: in a salt it's usually smaller, and in an alloy it also counts how the atoms share the space.", "Our own script averages the atoms' charges, and gives any maximum of the density on a bond between two like atoms of a non-metal or metalloid to those atoms.", "The values leave out spin–orbit coupling.", "The remaining notes are on the crystal's structure and ground state.", "A non-collinear magnetic order, of which none was calculated, may be lower.", "r²SCAN can choose the wrong magnetic order, or give one to a crystal that really has none."], "caution": "The crystal's structure or ground state is in some doubt; see the notes after the results.", "structure": {"cell": {"a": 5.202, "c": 5.35}, "sites": [["Sr", "1a", 0, 0, 0], ["Fe", "1d", "1/3", "2/3", 0.5], ["I", "1f", "2/3", "1/3", 0.5], ["O", "6l", 0.3876, 0.0199, 0.7007]], "relaxed_in": "r²SCAN", "starting_structure": "a calculated one, made by putting other elements into a structure from the Materials Project or the Crystallography Open Database and relaxing it with the learned potential PET-OMat"}, "values": {"mean_charges_e": {"Sr": 1.72, "Fe": 1.88, "I": 3.64, "O": -1.21}, "mean_basin_volumes_Å3": {"Sr": 17.8, "Fe": 7.8, "I": 8.4, "O": 15.2}}, "ground_state": {"method": "r²SCAN", "program": "our DFT code", "energy_above_hull_meV_per_atom": 0, "magnetic_order": "antiferromagnetic"}, "notes_on_the_results": {"notes": ["The remaining notes are on the crystal's structure and ground state.", "Without a U, the gap in r²SCAN of a compound with moments on an open d shell can be several times too narrow."]}, "run_times": {"this_property": ["Our DFT code, r²SCAN single point with Bader charges (18 atoms, 192 k-points, spin-polarised): 24 s on 16 vCPUs (AMD EPYC)."]}}